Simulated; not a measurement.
{"formula": "SrCd2Ge2", "space_group": "I4/mmm", "property": "relaxed structure and formation energy", "method": {"name": "r²SCAN", "program": "dft", "known_error": "On alloys and other crystals with few anions or none in our tests, it missed measured formation enthalpies by 0.05 eV per atom and volumes by 1.5% on average. Its competing phases and elements may have used one too. Put on one zero, their energies agreed within 0.13 meV per atom in nine of ten, but about one magnetic run in fifty ended in another state."}, "notes": ["A learned potential took the relaxation's first steps, and DFT finished it. No distortion of lower symmetry was looked for, except any that an order of spins or orbitals brings, so the crystal may be unstable against one.", "The hull is built from a list of measured and predicted phases of these elements, in the same method. Most of those were relaxed by a learned potential and then loosely by DFT, which in a few left the potential's cell as it was.", "The states at the Fermi level are averaged over about 0.1 eV.", "Our list of phases has no other structure of this formula, so none was compared."], "values": {"formation_energy_eV_per_atom": -0.358, "energy_above_hull_meV_per_atom": 16, "cohesive_energy_eV_per_atom": 2.7, "band_gap_eV": 0.0, "states_at_fermi_level_per_eV_per_atom": 0.41, "unenhanced_sommerfeld_coefficient_mJ_per_K2_per_mol_of_atoms": 0.96, "density_g_per_cm3": 6.35, "volume_Å3_per_atom": 23.94, "magnetic_order": "none", "dimensions_of_bonding": 3, "is_polar": false, "nearest_neighbours_Å": {"Ge–Ge": 2.53, "Cd–Ge": 2.8, "Sr–Ge": 3.45}, "neighbours": {"Sr": "8 Ge at 3.45 Å and 8 Cd at 3.69 Å", "Cd": "4 Ge at 2.80 Å, 4 Cd at 3.21 Å and 4 Sr at 3.69 Å", "Ge": "1 Ge at 2.53 Å, 4 Cd at 2.80 Å and 4 Sr at 3.45 Å"}, "lowest_mixture_of_other_formulas": [{"formula": "Sr3Cd8Ge4", "space_group": "I4/mmm", "share_of_atoms": 0.75, "formation_energy_eV_per_atom": -0.384, "structure_is_from": "OQMD"}, {"formula": "SrGe2", "space_group": "P-3m1", "share_of_atoms": 0.15, "formation_energy_eV_per_atom": -0.572, "structure_is_from": "the Materials Project"}, {"formula": "Ge", "share_of_atoms": 0.1}], "energy_above_that_mixture_meV_per_atom": 16}, "measured": ["Measured at an unlisted temperature: a = 4.560 Å and c = 11.630 Å (Zeitschrift für Naturforschung B 27, 864, 1972; COD 7222881). The relaxed volume is 1.0% smaller. In the measured cell, the relaxed fractional coordinates put every atom within 0.01 Å of its measured place.", "Measured: density 6.28 g/cm³ (ThCr2Si2 type, X-ray density, X-ray diffraction).", "Measured: volume 24.18 Å³/atom (diffraction)."], "structure": {"cell": {"a": 4.535, "c": 11.641}, "sites": [["Sr", "2a", 0, 0, 0], ["Cd", "4d", 0, 0.5, 0.25], ["Ge", "4e", 0, 0, 0.3913]], "relaxed_in": "r²SCAN", "before_relaxation": {"source": "a measured one from the Crystallography Open Database", "space_group": "I4/mmm", "cell": {"a": 4.56, "c": 11.63}, "sites": [["Sr", "2a", 0, 0, 0], ["Cd", "4d", 0, 0.5, 0.25], ["Ge", "4e", 0, 0, 0.391]]}}, "notes_on_the_results": {"notes": ["The formation energy is relative to fcc Sr (ferromagnetic in r²SCAN, unlike the real metal; the moments lower it by about 8 meV per atom), hcp Cd and diamond Ge.", "The relaxed crystal is itself among the listed phases, one from the Materials Project, and the Materials Project or the COD lists a sample in its space group.", "No lower state came from starting with parallel spins."]}, "run_times": {"relaxation_and_ground_state": ["r²SCAN single point, 5 runs (5 atoms): from 7 s (75 k-points, spin-polarised) to 13 s (864 k-points) on 4 vCPUs (AMD EPYC), summing to 46 s.", "r²SCAN relaxation (5 atoms, 400 k-points, 5 steps): 13 s on 4 vCPUs (AMD EPYC).", "r²SCAN single point with band energies (5 atoms, 400 k-points, bands at 153 k-points): 14 s on 4 vCPUs (AMD EPYC).", "Together these used 4.9 vCPU-minutes."]}}